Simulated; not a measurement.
{"formula": "V3(PO4)4", "space_group": "P2_1/c", "property": "magnetic ground state among collinear orders", "method": {"name": "r²SCAN+U (U = 1 eV on V)", "program": "dft", "known_error": "On oxides and halides with a U in our tests, it told rightly whether a magnet has a net moment or is an antiferromagnet in 158 of 184, missed measured ordered moments by 0.3 μB on average, and gave an order to 10 of 11 that really have none. Its competing phases and elements may have used any of our builds. Put on one zero, their energies agreed within 0.13 meV per atom in nine of ten, but about one magnetic run in fifty ended in another state."}, "notes": ["The moments are spins alone, and a site's is that within a sphere whose radius is about 0.4 of its atom's shortest bond.", "A label such as V1 counts that element's sites, in the structure's order.", "A U can give moments to a compound with one d electron that really has none, as it does the metal SrVO₃, and VO₂, whose ions really pair."], "caution": "Some of these results are doubtful; see the notes after them.", "values": {"magnetic_order": "ferromagnetic", "kind_of_order_is_decided_in_this_method": true, "net_moment_μB_per_formula_unit": 3.0, "magnetisation_T": 0.12, "site_moments_μB": {"V1": 0.83, "V2": 0.77, "O3": -0.03}, "list_of_orders": [{"order": "parallel spins", "energy_meV_per_magnetic_atom": 0}, {"order": "spins opposed in none of the V1–V2 pairs at 4.30 Å, none of the V2–V2 pairs at 4.66 Å, all of the V1–V2 pairs at 5.15 Å and all of the V2–V2 pairs at 5.59 Å", "energy_meV_per_magnetic_atom": 1.1}, {"order": "spins opposed in 1/4 of the V1–V2 pairs at 4.30 Å, half of the V2–V2 pairs at 4.66 Å, 1/4 of the V1–V2 pairs at 5.15 Å and half of the V2–V2 pairs at 5.59 Å", "energy_meV_per_magnetic_atom": 1.5}, {"order": "spins opposed in all of the V1–V2 pairs at 4.30 Å, none of the V2–V2 pairs at 4.66 Å, none of the V1–V2 pairs at 5.15 Å and all of the V2–V2 pairs at 5.59 Å", "energy_meV_per_magnetic_atom": 2.4}]}, "structure": {"cell": {"a": 8.216, "b": 5.053, "c": 15.248, "beta": 114.4}, "sites": [["V", "2a", 0, 0, 0], ["V", "4e", 0.3197, 0.1026, 0.3028], ["P", "4e", 0.0312, 0.5027, 0.1461], ["P", "4e", 0.4289, 0.074, 0.1184], ["O", "4e", 0.0285, 0.7034, 0.935], ["O", "4e", 0.0633, 0.7241, 0.6146], ["O", "4e", 0.1247, 0.0157, 0.3208], ["O", "4e", 0.1987, 0.0836, 0.7318], ["O", "4e", 0.2467, 0.0999, 0.0351], ["O", "4e", 0.41, 0.0415, 0.2153], ["O", "4e", 0.4528, 0.6934, 0.8768], ["O", "4e", 0.4844, 0.1866, 0.8949]], "relaxed_in": "r²SCAN+U (U = 1 eV on V)", "starting_structure": "a calculated one from the Materials Project"}, "ground_state": {"method": "r²SCAN+U", "program": "dft", "energy_above_hull_meV_per_atom": 23}, "notes_on_the_results": {"notes": ["By their coarse meshes of k-points, the list's energies can be several meV off.", "This is the lowest state found from 19 collinear starts. The list's distances and energies, per V, are from rougher runs with fewer k-points, on the structure relaxed from parallel spins. With the full k-points, and relaxed only where that promised a gain, the best other state lies 1.1 meV per V higher. The list leaves out further states, from +1.6 up.", "The electrons with a U may settle in several states, and this is the lowest that a search found in this cell."]}}